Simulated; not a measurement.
{"title": "On NiCl₂(10-14) with one added NiCl₂ unit, one Ni atom takes 1 Br in exchange for the surface's halide", "sort": "ligand exchange", "process": "A model of a step in thermal atomic layer etching. Materials and reagents are varied systematically, so this pair needn't be a known or workable etch.", "surface": "NiCl₂(10-14) with one added NiCl₂ unit. The reacting atom is the added Ni. As prepared it has 4 Cl as neighbours, of which 1 Cl is terminal. But the starting surface here is a rebuilt form that a search found, 0.07 eV below the prepared one in r²SCAN+rVV10, in which the Ni atom has moved 2.9 Å and has 4 Cl as neighbours.", "notation": "Each energy is that of its equation's right side less the left, so it's negative where energy is released. What isn't in square brackets is a gas.", "series": [{"series": "On chlorides, heavier halides and chlorinated surfaces, a metal atom takes 1 Br in exchange for the surface's halide", "what_changes": "the surface", "here": "NiCl₂(10-14) with one added NiCl₂ unit"}, {"series": "On NiCl₂(10-14) with one added NiCl₂ unit, one Ni atom takes 1 of an anionic ligand in exchange for the surface's halide", "what_changes": "the ligand", "here": "Br"}, {"series": "On NiCl₂(10-14) with one added NiCl₂ unit, one Ni atom takes one Br after another", "what_changes": "their number", "here": 1}], "method": {"slab": "The slab was cut from the crystal, at r²SCAN+rVV10's lattice, as a stoichiometric and nonpolar one whose ending the learned potential PET-MAD chose. Both its sides were relaxed in r²SCAN+rVV10 before its lowest atoms were held. One formula unit was then put on top, in the lowest place that the potential found, as a model of a rough surface. Its ions start in high spin, all parallel. The searches for lower electronic states keep that order, and no Hubbard U is used. For this record DFT relaxed all but the 18 held atoms of the slab's 75 (Ni₂₅Cl₅₀), in a periodic cell of 12.48 by 12.48 Å at 112° (1.44 nm²) that is 30 Å high.", "dft": "Plane-wave PAW DFT in our DFT code, with a cutoff of 570 eV (around which the plane waves fade out), the Γ point alone, Gaussian smearing of 0.02 eV and a dipole correction. Each gas is one molecule in a box, at the same cutoff. Structures were converged on r²SCAN+rVV10's own forces, to 0.03 eV/Å unless a doubt says otherwise, by our optimiser, in which a learned potential only chooses the next point. Each energy is then a single point with a search for lower electronic states, magnetic ones included. The values in HSE06-D3(BJ), rev-vdW-DF2, RPBE and ωB97M-V are such single points on r²SCAN+rVV10's structures, and not those methods' own minima or saddles. RPBE has no dispersion term, so can put a state that dispersion binds, as it does a large adsorbed molecule, far too high.", "search": "Each changed surface was searched with the potential PET-MAD-S 1.6, learned from r²SCAN without spin, with D3(BJ) added, in 144 to 480 relaxations from random starts, short hot dynamics, ligands placed anew and hops of anions. That potential was shown Mg in place of Ni, and Zn for the reacting atom. The lowest forms were then annealed and ranked again by a second learned potential, for further starts. Only forms in which every ligand is whole and bonded to the reacting atom, and no other metal atom has moved by over 1.6 Å, were counted. Those counts include a deeper search, from new starts and with more moves of anions, for the surface without its Ni atom and 2 Cl. The vacancy was also searched without the limit on moves, which gained 0.1 eV at most. More starts were then made from these states' forms and their relatives' (with other ligands, or more or fewer, on this slab or a like one), and most were first relaxed and ranked with a second learned potential. Such a start led DFT to the given form of [the starting surface] and [the surface with 1 Br on its Ni atom and 1 Cl fewer]. This record's counts and times leave out that ranking, and the starts that weren't kept. Molecules' shapes and spins were searched with the learned potential OrbMol-v2. DFT relaxed the lowest one or few of each, and its own lowest is given. A lower form may exist.", "crystal": "The bulk crystal is NiCl₂ in the space group R-3m, relaxed in r²SCAN+rVV10, with a 7×7×7 mesh of k-points. It starts as a ferromagnet, and its largest moment in μB ends at 1.7 in HSE06-D3(BJ), 1.5 in RPBE, 1.4 in rev-vdW-DF2, 1.6 in r²SCAN+rVV10 and 1.7 in ωB97M-V."}, "known_errors": ["This sort missed our check against the temperatures at which chlorosilanes and TiCl₄ begin to etch fluoride powders, which tests only an order. Over 17 cases, the energy of an atom's whole removal from one flat face in r²SCAN+rVV10 put 28 of 38 like pairs (74%) in the measured order, where the mark was 75% and chance gives 50%. Those cases rest on seven slabs, and no other ligand or sort of surface was tested.", "A search with twice the effort and another seed led DFT to a form of one of the changed surfaces over 0.1 eV lower in 11 of 46 repeated cases (by up to 1.33 eV). Those repeats were made without any deeper search. On halides, slabs with 1.5 to 2.1 times the atoms changed 12 cases' energies by 0.076 eV on average (2.1% of their mean size), and by at most 0.22. VASP, on the same structures and where it found the same total moments, changed 26 cases' energies by 0.035 eV on average (1.3% of their mean size), and by at most 0.18. A finer k-mesh changed 24 cases' energies by 0.007 eV on average (0.2% of their mean size), and by at most 0.08.", "With two or more ligands on the atom, one search alone can miss a far lower form. ", "Molecules and crystals passed our check of the changes between like cases, against measured or tabulated enthalpies, which include the vibrations that these energies lack. r²SCAN+rVV10's mean errors, with their shares of the enthalpies' mean size, were 0.17 eV (5%) for 19 sublimations of halides, 0.10 eV (9%) for 13 gaseous dimers and adducts, 0.31 eV (33%) for 9 gas reactions that each exchange two to four F for Cl (half of it from InF₃ alone) and 0.33 eV (35%) for 4 reactions that form gaseous acetylacetonates. In the first two groups its values mostly lie above the enthalpies. On r²SCAN+rVV10's structures the four shares were 4, 8, 50 and 52% in HSE06-D3(BJ); 11, 10, 39 and 46% in rev-vdW-DF2; 43, 42, 41 and 53% in RPBE; 4, 5, 35 and 24% in ωB97M-V.", "Energies are electronic ones, extrapolated to no smearing, with no zero-point, thermal or entropy terms and no spin–orbit coupling. They hold for this slab and coverage, and the slab's size wasn't varied for this case.", "These are differences between minima. No barrier was calculated, nor any decomposition of the ligands, and each gas is the one written molecule, though some would condense or form larger ones."], "values": [{"quantity": "energy to take up the last ligand from its acid", "definition": "[the starting surface] + HBr → [the surface with 1 Br on its Ni atom and 1 Cl fewer] + HCl", "eV": {"r²SCAN+rVV10": -0.18, "HSE06-D3(BJ)": -0.24, "rev-vdW-DF2": -0.23, "RPBE": -0.14, "ωB97M-V": -0.18}, "agreement": "The 4 methods with dispersion agree on the sign, and span 0.06 eV, or 33% of r²SCAN+rVV10's value. RPBE, without dispersion, has the same sign as r²SCAN+rVV10."}, {"quantity": "energy for the atom to leave with its ligands", "definition": "[the surface with 1 Br on its Ni atom and 1 Cl fewer] → [the surface without its Ni atom and 2 Cl] + NiClBr", "eV": {"r²SCAN+rVV10": 1.57, "HSE06-D3(BJ)": 1.52, "rev-vdW-DF2": 1.1, "ωB97M-V": 1.53}}, {"quantity": "energy for the atom to leave as its plain halide", "definition": "[the starting surface] → [the surface without its Ni atom and 2 Cl] + NiCl₂", "eV": {"r²SCAN+rVV10": 1.54, "HSE06-D3(BJ)": 1.44, "rev-vdW-DF2": 1.03, "ωB97M-V": 1.49}}, {"quantity": "energy of the whole removal from this site", "definition": "[the starting surface] + HBr → [the surface without its Ni atom and 2 Cl] + NiClBr + HCl", "eV": {"r²SCAN+rVV10": 1.38, "HSE06-D3(BJ)": 1.29, "rev-vdW-DF2": 0.87, "RPBE": -0.04, "ωB97M-V": 1.36}, "agreement": "The 4 methods with dispersion agree on the sign, and span 0.51 eV, or 37% of r²SCAN+rVV10's value. RPBE, without dispersion, has the opposite sign to r²SCAN+rVV10."}, {"quantity": "energy of the whole removal from the bulk crystal", "definition": "[one Ni atom's share of the bulk crystal] + HBr → NiClBr + HCl", "eV": {"r²SCAN+rVV10": 2.46, "HSE06-D3(BJ)": 2.41, "rev-vdW-DF2": 1.87, "RPBE": 0.72, "ωB97M-V": 2.48}, "agreement": "The 4 methods with dispersion agree on the sign, and span 0.61 eV, or 25% of r²SCAN+rVV10's value. RPBE, without dispersion, has the same sign as r²SCAN+rVV10."}], "notes": ["In rev-vdW-DF2 a slab has next to no gap where r²SCAN+rVV10 gives it one, so those values are less sure.", "rev-vdW-DF2's values are less sure, since the program warned of the surface with 1 Br on its Ni atom and 1 Cl fewer (lower energy magnetic state).", "RPBE's values are less sure, since the program warned of the starting surface and the surface with 1 Br on its Ni atom and 1 Cl fewer (lower energy magnetic state)."], "states": {"about": "All of these are r²SCAN+rVV10's, unless a key names another method. An atom's number is its place in the cell, and a bonded neighbour is any atom within about 1.3 times the sum of the covalent radii. Atoms' moments are Hirshfeld's. A slab's gap and edges are those of the whole thin slab at its k-points, surface states and underside included, so they aren't the material's own. Where a molecule has no bound empty level, its LUMO is a state of its box. The dipole is the whole cell's, and is positive where its positive end is on top. Numbers differ from state to state. Positions are those of the reacting atom, its ligands and their bonded neighbours, or of the atoms around a vacancy, with the vacuum along +z.", "each": [{"state": "the starting surface", "formula": "Ni₂₅Cl₅₀", "other_starts_relaxed_by_dft_lie_higher_by_eV": [0.07], "bonded_neighbours_Å": {"Ni73": "Cl74 2.17, Cl75 2.17, Cl66 2.31, Cl57 2.39"}, "bonds_that_tie_it_to_the_surface_Å": {"Ni73": [2.17, 2.17, 2.31, 2.39]}, "bader_charges_e": {"Ni73": 1.08}, "moments_muB": {"cell": 50.0, "Ni73": 1.66, "sizes on the other Ni": "1.59 to 1.62"}, "gap_eV": {"r²SCAN+rVV10": 1.29, "HSE06-D3(BJ)": 3.14}, "band_edges_from_the_vacuum_eV": {"r²SCAN+rVV10": {"highest_filled": -6.88, "lowest_empty": -5.59}, "HSE06-D3(BJ)": {"highest_filled": -7.68, "lowest_empty": -4.53}}, "dipole_e_Å": -0.1, "positions_Å": "Cl57 4.58 16.04 13.82; Cl66 2.78 13.38 14.08; Ni73 3.72 14.78 15.66; Cl74 5.49 13.60 16.13; Cl75 1.97 15.98 16.12"}, {"state": "the surface with 1 Br on its Ni atom and 1 Cl fewer", "formula": "Ni₂₅BrCl₄₉", "other_starts_relaxed_by_dft_lie_higher_by_eV": [0.06, 0.06, 0.06, 0.14, 0.24], "bonded_neighbours_Å": {"Ni73": "Cl57 2.18, Cl74 2.18, Cl66 2.31, Br75 2.52"}, "bonds_that_tie_it_to_the_surface_Å": {"Ni73": [2.18, 2.18, 2.31]}, "ligands'_bonds_to_metal_atoms_Å": ["Br: Br75–Ni16 2.71, Br75–Ni22 2.73, Br75–Ni23 2.73, Br75–Ni73 2.52"], "rise_from_its_starting_place_Å": 0.05, "bader_charges_e": {"Ni73": 1.05, "Br75": -0.48}, "moments_muB": {"cell": 50.0, "Ni73": 1.64, "Br75": 0.26, "sizes on the other Ni": "1.59 to 1.62"}, "gap_eV": {"r²SCAN+rVV10": 1.3, "HSE06-D3(BJ)": 3.09}, "band_edges_from_the_vacuum_eV": {"r²SCAN+rVV10": {"highest_filled": -6.85, "lowest_empty": -5.55}, "HSE06-D3(BJ)": {"highest_filled": -7.64, "lowest_empty": -4.55}}, "dipole_e_Å": -0.08, "positions_Å": "Ni16 4.55 16.00 11.21; Ni22 1.95 15.67 13.73; Ni23 5.21 13.47 13.74; Cl57 1.90 15.89 16.14; Cl66 2.76 13.35 14.04; Ni73 3.66 14.68 15.71; Cl74 5.44 13.50 16.14; Br75 4.64 16.14 13.91"}, {"state": "HBr", "formula": "HBr", "bonded_neighbours_Å": {"H1": "Br2 1.42"}}, {"state": "HCl", "formula": "HCl", "bonded_neighbours_Å": {"H1": "Cl2 1.28"}, "bader_charges_e": {"H1": 0.29, "Cl2": -0.29}}, {"state": "the surface without its Ni atom and 2 Cl", "formula": "Ni₂₄Cl₄₈", "other_starts_relaxed_by_dft_lie_higher_by_eV": [0.0], "bonded_neighbours_Å": {"Cl57": "Ni16 2.41, Ni22 2.41, Ni23 2.41", "Cl65": "Ni22 2.30, Ni23 2.30", "Ni22": "Cl64 2.30, Cl65 2.30, Cl46 2.32, Cl55 2.41, Cl57 2.41", "Ni23": "Cl60 2.30, Cl65 2.30, Cl48 2.32, Cl72 2.41, Cl57 2.41", "Cl72": "Ni19 2.41, Ni23 2.41, Ni24 2.41", "Ni24": "Cl60 2.30, Cl61 2.30, Cl58 2.32, Cl72 2.41, Cl59 2.41", "Ni19": "Cl53 2.38, Cl50 2.39, Cl51 2.39, Cl58 2.39, Cl48 2.39, Cl72 2.41"}, "moments_muB": {"cell": 48.0, "sizes on the other Ni": "1.59 to 1.62"}, "gap_eV": {"r²SCAN+rVV10": 1.77, "HSE06-D3(BJ)": 3.66}, "dipole_e_Å": -0.01, "positions_Å": "Ni19 12.09 2.51 11.15; Ni22 6.80 3.92 13.48; Ni23 9.66 1.99 13.48; Ni24 12.52 0.06 13.48; Cl57 9.17 4.35 13.55; Cl65 7.41 1.73 13.86; Cl72 12.03 2.42 13.55"}, {"state": "NiClBr", "formula": "NiBrCl", "bonded_neighbours_Å": {"Ni1": "Cl2 2.04, Br3 2.17"}, "bader_charges_e": {"Ni1": 0.92, "Cl2": -0.5, "Br3": -0.42}, "moments_muB": {"molecule": 2.0, "Ni1": 1.54, "Br3": 0.24, "Cl2": 0.22}, "homo_lumo_gap_eV": {"r²SCAN+rVV10": 2.09, "HSE06-D3(BJ)": 3.64}, "positions_Å": "Ni1 8.01 8.05 8.04; Cl2 8.09 9.77 9.15; Br3 7.92 6.23 6.85"}, {"state": "NiCl₂", "formula": "NiCl₂", "bonded_neighbours_Å": {"Ni1": "Cl3 2.04, Cl2 2.04"}, "bader_charges_e": {"Ni1": 0.99, "Cl3": -0.49}, "moments_muB": {"molecule": 2.0, "Ni1": 1.55, "Cl2": 0.22, "Cl3": 0.22}}]}, "run_times": ["r²SCAN+rVV10 relaxation in our DFT code, with the learned potential PET-MAD choosing the steps, 11 runs (72 to 75 atoms): 136 to 965 s each on 16 vCPUs (AMD EPYC, AMD EPYC 9755, Intel Xeon, Intel Xeon 6975P-C).", "r²SCAN+rVV10 single point in our DFT code, with a search for lower electronic states, 11 runs (72 to 75 atoms): 109 to 458 s each on 16 vCPUs (AMD EPYC, AMD EPYC 9755, Intel Xeon, Intel Xeon 6975P-C).", "search for low forms with the learned potential PET-MAD and D3(BJ), 5 runs (72 to 75 atoms): 688 to 1,167 s each on 16 vCPUs (AMD EPYC, Intel Xeon).", "search for low forms with the learned potential PET-MAD and D3(BJ) (75 atoms): 799 s on 32 vCPUs (AMD EPYC).", "rev-vdW-DF2 single point in our DFT code, with a search for lower electronic states, 3 runs (72 to 75 atoms): 93 to 314 s each on 16 vCPUs (AMD EPYC, AMD EPYC 9755).", "RPBE single point in our DFT code, with a search for lower electronic states, 3 runs (72 to 75 atoms): 63 to 170 s each on 16 vCPUs (AMD EPYC, AMD EPYC 9755).", "HSE06-D3(BJ) single point in our DFT code, with a search for lower electronic states, 2 runs (75 atoms): 23 to 26 s each on one H100.", "ωB97M-V single point in our DFT code, with a search for lower electronic states, 2 runs (75 atoms): 65 to 69 s each on one H100.", "anneals by molecular dynamics, and relaxations with a learned potential, and not DFT, 3 runs (72 to 75 atoms): 49 to 115 s each on one shared H100.", "search for a molecule's low forms with the learned potential OrbMol-v2, 4 runs (2 to 3 atoms): 9 to 18 s each on 8 vCPUs (AMD EPYC).", "r²SCAN+rVV10 relaxation of a molecule in our DFT code, with the learned potential OrbMol-v2 choosing the steps, 4 runs (2 to 3 atoms): 13 to 179 s each on 16 vCPUs (AMD EPYC, Intel Xeon).", "r²SCAN+rVV10 single point of a molecule in our DFT code, with a search for lower electronic states, 4 runs (2 to 3 atoms): 36 to 455 s each on 8 vCPUs (AMD EPYC, Intel Xeon).", "rev-vdW-DF2 single point of a molecule in our DFT code, with a search for lower electronic states, 4 runs (2 to 3 atoms): 19 to 153 s each on 8 vCPUs (AMD EPYC, Intel Xeon).", "RPBE single point of a molecule in our DFT code, with a search for lower electronic states, 4 runs (2 to 3 atoms): 9 to 72 s each on 8 vCPUs (AMD EPYC, Intel Xeon).", "HSE06-D3(BJ) single point of a molecule in our DFT code, with a search for lower electronic states, 2 runs (2 atoms): 17 to 21 s each on 8 vCPUs (AMD EPYC).", "ωB97M-V single point of a molecule in our DFT code, with a search for lower electronic states, 2 runs (2 atoms): 59 to 60 s each on 8 vCPUs (AMD EPYC).", "HSE06-D3(BJ) single point in our DFT code, with a search for lower electronic states (72 atoms): 20 s on one H200.", "ωB97M-V single point in our DFT code, with a search for lower electronic states (72 atoms): 67 s on one H200.", "HSE06-D3(BJ) single point of a molecule in our DFT code, with a search for lower electronic states (3 atoms): 54 s on 16 vCPUs (Intel Xeon).", "ωB97M-V single point of a molecule in our DFT code, with a search for lower electronic states (3 atoms): 82 s on 16 vCPUs (AMD EPYC).", "HSE06-D3(BJ) single point of a molecule in our DFT code, with a search for lower electronic states (3 atoms): 13 s on one H200.", "ωB97M-V single point of a molecule in our DFT code, with a search for lower electronic states (3 atoms): 22 s on one H200.", "r²SCAN+rVV10 single point of the bulk crystal in our DFT code, with a search for lower electronic states (3 atoms): 4 s on 16 vCPUs (AMD EPYC).", "rev-vdW-DF2 single point of the bulk crystal in our DFT code, with a search for lower electronic states (3 atoms): 5 s on 16 vCPUs (AMD EPYC).", "RPBE single point of the bulk crystal in our DFT code, with a search for lower electronic states (3 atoms): 4 s on 16 vCPUs (AMD EPYC).", "HSE06-D3(BJ) single point of the bulk crystal in our DFT code, with a search for lower electronic states (3 atoms): 46 s on 16 vCPUs (AMD EPYC).", "ωB97M-V single point of the bulk crystal in our DFT code, with a search for lower electronic states (3 atoms): 14 s on one H200."]}